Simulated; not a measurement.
{"what": "Modifying a surface, as before an etch: added HF, on bare Si(100), with buckled dimers (p(2×2))", "coverage": "2 HF molecules in the cell, which is 1.7 per nm², or 1/4 for each (1×1) cell of the unreconstructed face", "series": "The coverage changes, through 1, 2, 4, 6 and 8 in the cell.", "method": "Plane-wave PAW DFT in our DFT code, with a smooth cutoff centred on 570 eV, a Γ-centred 3×3 mesh, a dipole correction, and Gaussian smearing of 0.02 eV, extrapolated to zero. Slabs and gases were relaxed in r²SCAN+rVV10. RPBE, rev-vdW-DF2 and HSE06 are single points on the r²SCAN+rVV10 structures and lattice, and of those only rev-vdW-DF2 has dispersion. The cell keeps the untreated lattice, so a modified layer can be strained. Energies have no zero-point, thermal or spin–orbit terms, and none is a barrier. Each slab's energy had a search for lower electronic states, spin-polarised ones included (a lighter one in HSE06). Each gas is the lowest of a few shapes, in each functional's own lowest spin, which needn't be the measured ground state.", "starting_surface": "H₁₆Si₅₆, over 118.2 Å². The slab was cut from the bulk crystal, with 7 atomic layers and an H-capped back. The lowest 2 layers and their H are held. The p(2×2) buckling stands in for the real face's closely related c(4×2).", "search": "Basin hopping with short anneals, on the learned potentials PET-MAD-XS and PET-MAD-S (1.6), which have no spin, tried 4,654 structures, with the added atoms on the surface, in its bonds and beneath it. The lowest structures on like materials and with other added elements were also tried here, first on a learned potential. The surface's own atoms could move, but none was added or lost. A structure didn't count if a molecule had come off (but for a hydride that hydrogen bonds hold), if two like added atoms had bonded, if one lay among the held atoms, or if it stood over 6 Å above the starting top. DFT calculated 16 of them and relaxed 7, with PET-MAD-S choosing the optimiser's steps. The lowest in this cell needn't be the real surface's form, nor one that it can reach.", "known_errors": "This kind's check against measurements passed for structures, and missed for energies and levels. In r²SCAN+rVV10, 25 bond lengths of adatoms on metals, Si and Ge were off by a mean 1.3% (0.03 Å), and the commonest site was right in all 30 layers, though for I on Ni(100) the lowest structure was a rebuilt one, and not the measured overlayer. It overbound H, O, Cl and I on metals by a mean 12% of the bond to the free atom (0.41 eV in 14 cases, against a mark of 8%), and by 28% in the four with a halogen. On those 14, rev-vdW-DF2 erred by 12% and RPBE by 5%. They take the lowest calculated coverage, which can be below the measured one. In r²SCAN+rVV10, eight changes of a work function, ionisation energy or electron affinity were off by a mean 38% (0.51 eV, against a mark of 25%), and 11 of 12 measured signs were right. The largest error was 87% (2.6 eV), for O on diamond, where the search found a rebuilt layer that the real surface needn't have. No binding energy was checked on a semiconductor. Against nine measured enthalpies of reactions among main-group gases, the bare electronic energies were off by a mean 2% (0.16 eV) in r²SCAN+rVV10, 8% in RPBE, 5% in rev-vdW-DF2 and 2% in HSE06. Against four of tungsten's fluorides, which also lack spin–orbit coupling, r²SCAN+rVV10 overbound by a mean 7% (0.9 eV). Removal energies haven't been checked against measurements, and aren't etch rates. They can jump by several eV between coverages, with how well the hole heals. Of about 1,600 whose remaining atoms another calculation also reached, a fifth were over 10% lower with the rest in its lowest known form. RPBE's removal energies can be far below the others'. In one test each on Si, TiN and HfO₂, relaxing the slabs in RPBE at its own volume raised them by 1, 5 and 19% (up to 0.65 eV), which closed under a fifth of that difference. A second search, twice as hard and from another seed, ended over 0.05 eV a cell above or below the first in 3 of 78 plain overlayers, and in 33 of 76 rebuilt layers. Those 33 differed by a median 3% of the mean reaction energy (0.04 eV), and four by over 10%. On the same structures and one k-point, VASP differed from our DFT code by a mean 0.7% in both 173 reaction energies (0.01 eV) and 100 removal energies (0.03 eV).", "lowest_structure_in_r²SCAN+rVV10": "The added atoms lie on the surface, and break none of its back bonds. Still whole: 0 of the 2 HF.", "reaction_energies_eV (negative is downhill)": [{"reaction": "HF(g) → HF(surface, split or whole)", "mean_from_the_starting_surface": {"r²SCAN+rVV10": -3.14, "RPBE": -2.56, "rev-vdW-DF2": -2.84, "HSE06": -2.97}, "methods_on_its_sign": "they agree", "mean_from_1_to_2_in_the_cell": {"r²SCAN+rVV10": -3.17, "RPBE": -2.6, "rev-vdW-DF2": -2.86, "HSE06": -3.0}}], "taking_off_an_atom": {"about": "The energy to take one atom of the surface into the gas, alone or with ligands from within 5 Å. PET-MAD-S ranked up to 12 unlike atoms that have enough within that reach, mostly with only their own and the nearest others, and DFT relaxed what the easiest of those left behind. That had no further search, so each value is an upper bound on its reaction's energy in this cell. A lone atom was taken from a modified site. Bonds and moves are net changes, since a like atom can drop into the hole. Only these products were tried.", "from_this_surface": [{"leaves_as": "SiF(g)", "its_unpaired_electrons_in_r²SCAN+rVV10": 1, "energy_eV": {"r²SCAN+rVV10": 5.88, "RPBE": 4.98, "rev-vdW-DF2": 5.37, "HSE06": 5.78}, "methods_on_the_sign": "they agree", "bonds_cut": {"Si–Si": 3, "Si–F": 1}, "its_ligands": "It had none of its 1 ligand, and took 1 from other atoms.", "atoms_tried": 7, "largest_move_of_the_rest_Å": 0.49}, {"leaves_as": "SiF₂(g)", "its_unpaired_electrons_in_r²SCAN+rVV10": 0, "energy_eV": {"r²SCAN+rVV10": 5.36, "RPBE": 4.6, "rev-vdW-DF2": 4.97, "HSE06": 5.3}, "methods_on_the_sign": "they agree", "bonds_cut": {"Si–Si": 3, "Si–F": 1}, "net_bonds_gained_by_the_rest": {"Si–Si": 1}, "its_ligands": "It had 1 of its 2 ligands, and took 1 from other atoms.", "atoms_tried": 3, "largest_move_of_the_rest_Å": 1.22, "with_the_rest_in_its_lowest_known_form": {"about": "Another calculation reached a lower structure of the remaining atoms, by taking SiH₄ off the surface with added H (6 in the cell). Getting there from this one may take several hops, which weren't calculated.", "energy_eV": {"r²SCAN+rVV10": 4.84, "RPBE": 3.83, "rev-vdW-DF2": 4.14, "HSE06": 4.73}}}], "from_the_starting_surface": [{"leaves_as": "Si(g)", "its_unpaired_electrons_in_r²SCAN+rVV10": 2, "energy_eV": {"r²SCAN+rVV10": 6.2, "RPBE": 5.56, "rev-vdW-DF2": 5.83, "HSE06": 6.2}, "methods_on_the_sign": "they agree", "bonds_cut": {"Si–Si": 3}, "atoms_tried": 4, "largest_move_of_the_rest_Å": 0.83}]}, "the_modified_layer": {"about": "All in r²SCAN+rVV10, as means over each group. For the surface's own atoms, two numbers are the values before and after the modification. Bonds are judged by distance. A back bond joins two of the starting surface's atoms, other than H and terminal groups, and counts as broken once it's 25% longer or another atom has gone into it. ICOHP (more negative for a stronger covalent bond, and not a bond energy) and the bond order ICOBI come from our DFT code's own, still provisional projection, and compare only between bonds of the same elements. Bader's charges are left out where their basins are in doubt. Löwdin's depend on the projection, and show only trends.", "added_atoms": [{"atoms": "2 F, bonded to 1 Si", "height_over_those_Å": 1.49, "Bader_charge_e": -0.88, "Löwdin_charge_e": -0.47, "F–Si": {"length_Å": 1.61, "ICOHP_eV": -8.0, "ICOBI": 0.65}}, {"atoms": "2 H, bonded to 1 Si", "height_over_those_Å": 1.41, "Bader_charge_e": -0.65, "Löwdin_charge_e": -0.03, "H–Si": {"length_Å": 1.491, "ICOHP_eV": -6.11, "ICOBI": 0.94}}], "lowest_and_highest_added_atom_over_the_starting_top_Å": [1.14, 1.21], "mean_distance_to_the_nearest_like_added_atom_Å": {"H": 5.17, "F": 5.23}, "the_surface's_atoms": [{"atoms": "2 Si, bonded to 1 F of the added atoms", "rise_Å": -0.29, "Bader_charge_e": [0.32, 0.85], "change_of_Löwdin_charge_e": 0.83, "back_bonds_an_atom": {"before": 3.0, "kept": 3.0}, "kept_back_bonds": {"to": "Si", "length_Å": [2.369, 2.375], "ICOHP_eV": [-5.42, -5.48], "ICOBI": [0.983, 0.89]}}, {"atoms": "2 Si, bonded to 1 H of the added atoms", "rise_Å": 0.46, "Bader_charge_e": [-0.35, 0.72], "change_of_Löwdin_charge_e": -0.12, "back_bonds_an_atom": {"before": 3.0, "kept": 3.0}, "kept_back_bonds": {"to": "Si", "length_Å": [2.334, 2.373], "ICOHP_eV": [-5.75, -5.37], "ICOBI": [1.018, 0.915]}}], "broken_back_bonds_in_the_cell": 0}, "levels_eV": {"about": "The edges are the highest filled and lowest empty levels on the mesh, from the vacuum over the top face. The whole slab's are often states of its untreated back. They are a thin slab's, which may be surface states, and aren't the bulk's ionisation energy or electron affinity.", "edges": {"r²SCAN+rVV10": {"before": {"whole_slab": [-5.34, -4.99]}, "after": {"whole_slab": [-5.53, -4.81]}}, "HSE06": {"before": {"whole_slab": [-5.5, -4.79]}, "after": {"whole_slab": [-5.73, -4.64]}}}, "rise_of_the_vacuum_level_over_the_held_atoms'_potential": {"r²SCAN+rVV10": 0.19, "RPBE": 0.22, "rev-vdW-DF2": 0.23, "HSE06": 0.23}}, "other_structures": {"others_that_r²SCAN+rVV10_relaxed_to_within_0.01_to_0.2_eV_a_cell": 3}, "structure": {"about": "Relaxed in r²SCAN+rVV10, in Cartesian Å, and without its 48 deepest atoms.", "cell": [[10.872, 0.0, 0.0], [0.0, 10.872, 0.0], [0.0, 0.0, 29.0]], "added": ["F 10.75 8.26 12.43", "F 0.12 2.61 12.42", "H 8.29 10.75 12.36", "H 2.58 0.13 12.36"], "others": ["Si 4.99 3.12 11.20", "Si 5.88 7.75 11.20", "Si 8.62 10.38 10.95", "Si 2.25 0.49 10.95", "Si 10.34 8.70 10.93", "Si 0.53 2.17 10.93", "Si 3.47 4.73 10.50", "Si 7.40 6.14 10.50", "Si 4.23 6.81 9.78", "Si 6.64 4.06 9.78", "Si 4.03 1.47 9.76", "Si 6.84 9.40 9.76", "Si 1.30 9.59 9.73", "Si 9.58 1.29 9.73", "Si 9.47 6.88 9.71", "Si 1.41 3.99 9.71", "Si 5.44 0.00 8.52", "Si 8.14 2.72 8.50", "Si 2.73 8.15 8.50", "Si 0.00 5.44 8.46", "Si 5.44 5.44 8.25", "Si 10.87 10.87 8.24", "Si 8.14 8.19 8.23", "Si 2.73 2.68 8.23"]}, "beyond_DFT": {"method": "The RPA is exact exchange and the random-phase approximation's correlation on PBEsol's orbitals, in our DFT code, as single points without spin on the r²SCAN+rVV10 structures, and rSE adds renormalised single excitations. The slabs have one shifted k-point, or 2×2 where that needed a large correction, and 10 Å or more of vacuum, and the response a cutoff of 200 eV, with our DFT code's own corrections for the mesh and that cutoff. A 2×2 mesh moved three such energies by at most 2%, and six with large corrections by 1 to 22% (about 0.02 eV at most). 400 eV moved three on Si(100) by about 1%. These values haven't been checked against measurements.", "k_mesh": "1×1", "reaction": "HF(g) → HF(surface, split or whole)", "mean_from_the_starting_surface_eV": {"RPA": -2.93, "RPA+rSE": -3.16}}, "run_times": ["r²SCAN+rVV10 relaxation of the starting surface in our DFT code, with other functionals' single points (72 atoms): 426 s on 16 vCPUs (AMD EPYC).", "r²SCAN+rVV10 relaxations of a gas in our DFT code, with other functionals' single points, 4 runs (1 to 3 atoms): 368 to 1,851 s each on 8 vCPUs (AMD EPYC).", "r²SCAN+rVV10 relaxations with the treatment undone, in our DFT code (72 atoms): 413 s on 16 vCPUs (AMD EPYC).", "r²SCAN+rVV10 relaxations of the surfaces that products leave behind, in our DFT code, with other functionals' single points, 3 runs (71 to 74 atoms): 1,084 to 5,628 s each on 16 vCPUs (AMD EPYC, Intel Xeon).", "HSE06 single points in our DFT code, from r²SCAN+rVV10's states, 2 runs (71 to 74 atoms): 52 to 56 s each on one H200.", "basin hopping on the learned potentials PET-MAD-XS and PET-MAD-S (1.6), 2 runs (76 atoms): 626 to 978 s each on 16 vCPUs (AMD EPYC, Intel Xeon).", "r²SCAN+rVV10 relaxations of a coverage's candidates in our DFT code, with other functionals' single points (76 atoms): 3,250 s on 16 vCPUs (Intel Xeon).", "relaxations with a learned potential, and not DFT, 2 runs (76 atoms): 1 s each on one shared H100.", "HSE06 single points in our DFT code, from r²SCAN+rVV10's states (74 atoms): 36 s on one H100.", "the RPA on PBEsol's orbitals, in our DFT code, 3 runs (2 to 76 atoms): 10 to 32 s each on one H200."]}